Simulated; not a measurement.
{"series": "O2* → 2 O*, on the clean faces of conductors", "what_changes": "the face", "about": "These values are gathered from the members' own records, and the series may have further members that aren't given here. A pair of members is compared in the methods that have both. The methods disagree on it if two put it in opposite orders, each by more than any stated margin, and it's otherwise too close to tell if one is within that margin. Signs are counted likewise. A percentage is null where the mean size is within the margin. Agreement between methods doesn't show that they're right.", "quantities": [{"quantity": "the reaction's energy, in eV", "methods_and_checks": ["Plane-wave PAW DFT. rev-vdW-DF2 made the structures and vibrations, from starts that learned potentials proposed, and r²SCAN+rVV10, optB88-vdW and RPBE are single points on those structures. optB88-vdW is close kin to rev-vdW-DF2, so their agreement shows little, and RPBE has no dispersion, so it binds large fragments too weakly. A star marks what is adsorbed. Each fragment is alone in its cell on a clean face, where a film that grows is crowded and rough. Energies are electronic, with no zero-point energy unless they say so. Against 9 binding energies of H, O and small molecules on Ru, Rh and Ir, derived from measurements, the mean absolute error was 0.33 eV (29% of the mean size) in rev-vdW-DF2, 0.49 (43%) in r²SCAN+rVV10, 0.33 (29%) in optB88-vdW and 0.29 (25%) in RPBE. In rev-vdW-DF2, all of them were too strong. RPBE's error is mostly that of NH₃ and two alkanes, which it binds too weakly or not at all. In rev-vdW-DF2, 7 differences between them of over 0.2 eV (0.61 on average) were 25% off, and 100% had the right sign. So rev-vdW-DF2 missed our pass mark (0.2 eV and 25%, with differences under 50% off and 85% right in sign). Trends between faces are barely tested. No measured case had a halogen, a precursor or a large ligand, or was on Mo or a compound."], "members": [{"member": "Al₃Sc(111)", "rev-vdW-DF2": -5.55, "r²SCAN+rVV10": -5.88, "optB88-vdW": -5.66, "RPBE": -5.34}, {"member": "C54-TiSi₂(111)", "rev-vdW-DF2": -4.59, "r²SCAN+rVV10": -4.87, "optB88-vdW": -4.65, "RPBE": -4.4}, {"member": "C54-TiSi₂(131)", "rev-vdW-DF2": -5.47, "r²SCAN+rVV10": -5.82, "optB88-vdW": -5.53, "RPBE": -5.19}, {"member": "Co(0001)", "note": "O2* changes the cell's moment by -0.5 μB in rev-vdW-DF2, but by +1.5 in r²SCAN+rVV10, so their magnetic states may differ.", "rev-vdW-DF2": -4.69, "r²SCAN+rVV10": -4.82, "optB88-vdW": -4.71, "RPBE": -4.36}, {"member": "CoAl(110)", "rev-vdW-DF2": -4.15, "r²SCAN+rVV10": -4.48, "optB88-vdW": -4.29, "RPBE": -3.93}, {"member": "CoSi(100)", "rev-vdW-DF2": -3.42, "r²SCAN+rVV10": -3.6, "optB88-vdW": -3.52, "RPBE": -3.13}, {"member": "CoSi₂(110)", "rev-vdW-DF2": -4.4, "r²SCAN+rVV10": -4.61, "optB88-vdW": -4.48, "RPBE": -4.27}, {"member": "CsCl-type RuSi(110)", "rev-vdW-DF2": -3.71, "r²SCAN+rVV10": -4.03, "optB88-vdW": -3.77, "RPBE": -3.43}, {"member": "Cu(111)", "rev-vdW-DF2": -2.51, "r²SCAN+rVV10": -2.81, "optB88-vdW": -2.51, "RPBE": -2.35}, {"member": "HfN(100)", "rev-vdW-DF2": -3.0, "r²SCAN+rVV10": -3.36, "optB88-vdW": -3.21, "RPBE": -3.43}, {"member": "HfSi(210)", "rev-vdW-DF2": -5.44, "r²SCAN+rVV10": -5.8, "optB88-vdW": -5.48, "RPBE": -5.18}, {"member": "Ir(100)", "rev-vdW-DF2": -2.23, "r²SCAN+rVV10": -2.42, "optB88-vdW": -2.26, "RPBE": -2.06}, {"member": "Ir(111)", "rev-vdW-DF2": -2.37, "r²SCAN+rVV10": -2.57, "optB88-vdW": -2.37, "RPBE": -2.16}, {"member": "Ir(211)", "rev-vdW-DF2": -2.69, "r²SCAN+rVV10": -2.9, "optB88-vdW": -2.71, "RPBE": -2.59}, {"member": "IrAl(110)", "rev-vdW-DF2": -4.3, "r²SCAN+rVV10": -4.5, "optB88-vdW": -4.44, "RPBE": -4.04}, {"member": "IrSi(011)", "rev-vdW-DF2": -2.28, "r²SCAN+rVV10": -2.51, "optB88-vdW": -2.27, "RPBE": -2.13}, {"member": "MnP-type RhSi(011)", "rev-vdW-DF2": -2.35, "r²SCAN+rVV10": -2.54, "optB88-vdW": -2.36, "RPBE": -2.2}, {"member": "Mo₃Si(110)", "rev-vdW-DF2": -3.67, "r²SCAN+rVV10": -3.83, "optB88-vdW": -3.71, "RPBE": -3.4}, {"member": "Mo₅Si₃(110)", "rev-vdW-DF2": -4.43, "r²SCAN+rVV10": -4.65, "optB88-vdW": -4.46, "RPBE": -4.03}, {"member": "NbSi₂(10-12)", "note": "O* moves an atom of the slab by 0.78 Å, so it doesn't simply lie on the face as that was cut.", "rev-vdW-DF2": -5.13, "r²SCAN+rVV10": -5.27, "optB88-vdW": -5.29, "RPBE": -4.72}, {"member": "Ni(111)", "rev-vdW-DF2": -3.28, "r²SCAN+rVV10": -3.46, "optB88-vdW": -3.27, "RPBE": -3.09}, {"member": "NiAl(100)", "rev-vdW-DF2": -4.57, "r²SCAN+rVV10": -4.73, "optB88-vdW": -4.73, "RPBE": -4.42}, {"member": "NiSi(010)", "rev-vdW-DF2": -4.03, "r²SCAN+rVV10": -4.23, "optB88-vdW": -4.12, "RPBE": -3.93}, {"member": "NiSi(111)", "rev-vdW-DF2": -4.27, "r²SCAN+rVV10": -4.63, "optB88-vdW": -4.3, "RPBE": -4.02}, {"member": "Ni₂Al₃(10-11)", "rev-vdW-DF2": -5.26, "r²SCAN+rVV10": -5.64, "optB88-vdW": -5.32, "RPBE": -4.97}, {"member": "Pt(111)", "rev-vdW-DF2": -1.83, "r²SCAN+rVV10": -2.08, "optB88-vdW": -1.83, "RPBE": -1.62}, {"member": "Rh(100)", "rev-vdW-DF2": -2.43, "r²SCAN+rVV10": -2.73, "optB88-vdW": -2.43, "RPBE": -2.09}, {"member": "Rh(111)", "rev-vdW-DF2": -2.72, "r²SCAN+rVV10": -2.93, "optB88-vdW": -2.72, "RPBE": -2.58}, {"member": "Rh(211)", "rev-vdW-DF2": -2.45, "r²SCAN+rVV10": -2.6, "optB88-vdW": -2.46, "RPBE": -2.34}, {"member": "RhAl(110)", "rev-vdW-DF2": -4.45, "r²SCAN+rVV10": -4.81, "optB88-vdW": -4.57, "RPBE": -4.28}, {"member": "Ru(0001)", "rev-vdW-DF2": -5.12, "r²SCAN+rVV10": -5.59, "optB88-vdW": -5.11, "RPBE": -4.73}, {"member": "Ru(10-11)", "rev-vdW-DF2": -3.86, "r²SCAN+rVV10": -4.11, "optB88-vdW": -3.81, "RPBE": -3.61}, {"member": "Ru(10-15)", "rev-vdW-DF2": -3.57, "r²SCAN+rVV10": -3.83, "optB88-vdW": -3.57, "RPBE": -3.41}, {"member": "RuAl(100)", "rev-vdW-DF2": -3.64, "r²SCAN+rVV10": -3.68, "optB88-vdW": -3.77, "RPBE": -3.48}, {"member": "ScSi(010)", "rev-vdW-DF2": -3.97, "r²SCAN+rVV10": -4.09, "optB88-vdW": -4.1, "RPBE": -3.91}, {"member": "TiN(100)", "rev-vdW-DF2": -3.04, "r²SCAN+rVV10": -3.39, "optB88-vdW": -3.22, "RPBE": -3.46}, {"member": "Ti₅Si₃(0001)", "note": "O2* has no spin in r²SCAN+rVV10, which would make the slab a stronger magnet. Its energy includes rev-vdW-DF2's change with spin less the clean slab's, of -0.01 eV. O2* had the program's warning on its electronic state: unconfirmed state. O* has no spin in r²SCAN+rVV10, which would make the slab a stronger magnet. Its energy includes rev-vdW-DF2's change with spin less the clean slab's, of -0.02 eV. O* had the program's warning on its electronic state: unconfirmed state. O* has an atom of O sunk below the slab's outer ones, and lies 0.24 eV in rev-vdW-DF2 under its lowest pose without that. Sites under a face weren't sought, so another face's or fragment's may have been missed.", "rev-vdW-DF2": -9.43, "r²SCAN+rVV10": -9.84, "optB88-vdW": -9.52, "RPBE": -8.09}, {"member": "W(110)", "rev-vdW-DF2": -6.97, "r²SCAN+rVV10": -7.58, "optB88-vdW": -6.98, "RPBE": -6.43}, {"member": "ZrSi₂(021)", "rev-vdW-DF2": -4.96, "r²SCAN+rVV10": -5.08, "optB88-vdW": -5.07, "RPBE": -4.64}, {"member": "hexagonal MoSi₂(10-11)", "rev-vdW-DF2": -4.03, "r²SCAN+rVV10": -4.28, "optB88-vdW": -4.07, "RPBE": -3.9}, {"member": "tetragonal MoSi₂(110)", "rev-vdW-DF2": -4.07, "r²SCAN+rVV10": -4.33, "optB88-vdW": -4.1, "RPBE": -3.84}, {"member": "tetragonal MoSi₂(112)", "note": "O2* moves an atom of the slab by 0.98 Å, so it doesn't simply lie on the face as that was cut.", "rev-vdW-DF2": -4.31, "r²SCAN+rVV10": -4.45, "optB88-vdW": -4.31, "RPBE": -4.0}, {"member": "δ-Ni₂Si(100)", "rev-vdW-DF2": -3.6, "r²SCAN+rVV10": -3.91, "optB88-vdW": -3.63, "RPBE": -3.47}, {"member": "η₂-CuAl(001)", "rev-vdW-DF2": -3.96, "r²SCAN+rVV10": -3.99, "optB88-vdW": -4.13, "RPBE": -3.79}, {"member": "θ-CuAl₂(101)", "rev-vdW-DF2": -5.11, "r²SCAN+rVV10": -5.41, "optB88-vdW": -5.31, "RPBE": -4.46}], "agreement": {"margin": 0.05, "all methods but RPBE": {"on_each_member's_sign": {"agree": 45, "disagree": 0}, "on_each_pair's_order": {"agree": 931, "disagree": 11, "too_close_to_tell": 48}}, "all methods": {"on_each_member's_sign": {"agree": 45, "disagree": 0}, "on_each_pair's_order": {"agree": 904, "disagree": 24, "too_close_to_tell": 62}}, "r²SCAN+rVV10 against rev-vdW-DF2": {"on_each_member's_sign": {"agree": 45, "disagree": 0}, "on_each_pair's_order": {"agree": 950, "disagree": 4, "too_close_to_tell": 36}, "mean_difference": -0.252, "mean_absolute_difference_as_percent_of_the_mean_size": 6.3, "mean_absolute_difference_in_changes_between_members_as_percent_of_their_mean_size": 8.4}, "optB88-vdW against rev-vdW-DF2": {"on_each_member's_sign": {"agree": 45, "disagree": 0}, "on_each_pair's_order": {"agree": 946, "disagree": 1, "too_close_to_tell": 43}, "mean_difference": -0.0627, "mean_absolute_difference_as_percent_of_the_mean_size": 1.6, "mean_absolute_difference_in_changes_between_members_as_percent_of_their_mean_size": 5.1}, "RPBE against rev-vdW-DF2": {"on_each_member's_sign": {"agree": 45, "disagree": 0}, "on_each_pair's_order": {"agree": 926, "disagree": 11, "too_close_to_tell": 53}, "mean_difference": 0.231, "mean_absolute_difference_as_percent_of_the_mean_size": 6.7, "mean_absolute_difference_in_changes_between_members_as_percent_of_their_mean_size": 14.8}}}, {"quantity": "the barrier, as the rise from the reactants to the highest of them, the top and the products, in eV", "methods_and_checks": ["Plane-wave PAW DFT. rev-vdW-DF2 made the structures and vibrations, from starts that learned potentials proposed, and r²SCAN+rVV10, optB88-vdW and RPBE are single points on those structures. optB88-vdW is close kin to rev-vdW-DF2, so their agreement shows little, and RPBE has no dispersion, so it binds large fragments too weakly. A star marks what is adsorbed. Each fragment is alone in its cell on a clean face, where a film that grows is crowded and rough. Energies are electronic, with no zero-point energy unless they say so. Against 15 barriers of small molecules on Ru, Rh, Ir and NiAl, derived from measurements (three are those of functionals that match molecular beams, one of them RPBE), the mean absolute error was 0.41 eV (46% of the mean size) in rev-vdW-DF2, 0.50 (55%) in r²SCAN+rVV10, 0.35 (39%) in optB88-vdW and 0.16 (18%) in RPBE. On average rev-vdW-DF2 put the 7 from the gas 0.56 eV (77%) too low, the 5 splittings on the surface 0.29 eV (31%) too low and the 3 recombinations 0.28 eV (22%) too high. In rev-vdW-DF2, 29 differences between them of over 0.2 eV (0.87 on average) were 58% off, and 86% had the right sign. So rev-vdW-DF2 missed our pass mark (0.2 eV and 25%, with differences under 50% off and 85% right in sign). RPBE met it. Trends between faces are barely tested. No measured case had a halogen, a precursor or a large ligand, or was on Mo or a silicide."]}]}